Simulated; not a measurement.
{"material": "amorphous SiO₂/largely crystalline HfO₂ with an oxide layer of 75% Eu and 25% U", "family": "dipole layers between amorphous silica and largely crystalline hafnia", "design": {"dopant": "Eu", "codopant": "U", "share": 25}, "added_cations_1e14_per_cm2": {"Eu": 5.44, "U": 1.81}, "method": "Learned potentials made this structure. NEP89 quenched the two films, and PET-MAD relaxed them, and then, with every mass set to 25 u, melted the middle of the stack at 5000 K, held it at 3200 K for 4.5 ps, cooled it to 1400 K in 9 ps and then to 100 K, and relaxed it. r²SCAN in VASP at 420 eV (PAW, Γ point, dipole correction) then relaxed it for up to 12 steps, towards 0.12 eV/Å. Atoms tagged 0 stayed where the potentials put them, and those tagged 2 moved as one body. A threshold shift is the vacuum step of a blank, which is the same stack with a layer of HfO₂, less this stack's. The learned potential is poor for open 4f shells, so it melted Y in place of Eu, and only the DFT relaxation tells the two apart. There Eu is trivalent, with its 4f electrons held in the core, so their levels are left out of the gap. Our DFT code has no PAW file of Eu, Gd or Yb with 4f in the core, so VASP calculated these cells. The undoped ones are our DFT code's.", "check_against_measurements": "This method missed its check: for six elements, differences between mean shifts were 0.32 V off, where 0.25 was allowed and predicting no change gives 0.44. That supports a large change's direction, and not its size. The other quantities are unchecked. No measured shift was compared for Eu. No measured shift was compared for U.", "limits": "There is no silicon channel, gate metal or fixed charge, and the layer was put at the interface by hand. The potentials have no explicit long-range electrostatics. PET-MAD's energies favour large dipoles more than r²SCAN's do, so it probably exaggerates differences between layers. The slab's free faces can set its gap. The melt's height is fixed by an assumed volume for each oxide, which the added thickness mostly repeats.", "note": "This is one small glass. Its step scatters from glass to glass by 0.6 to 1.2 V, depending on the layer, so only the mean of many is a prediction. A state's shares are of its weight inside VASP's PAW spheres, and another division would give other shares.", "zero_of_the_shifts": "The blank only adds HfO₂ to HfO₂, which should shift nothing, yet its vacuum step lies 0.26 ± 0.05 V from that of the stack with no layer, for an unknown cause. So the zero of these shifts is unsure by about that much, and those from the blank were mostly more negative than the measured ones.", "threshold_shift_of_all_cells_V": {"mean": -0.337, "standard_error": 0.071, "cells": 123, "mean_from_the_stack_with_no_layer": -0.099}, "r2SCAN": {"vacuum_step_hafnia_less_silica_eV": -0.952, "slab_gap_eV": 1.778, "highest_filled_state_shares": {"O": 0.88, "Si": 0.0, "Hf": 0.01, "Eu": 0.11, "U": 0.0}, "lowest_empty_state_shares": {"O": 0.04, "Si": 0.0, "Hf": 0.0, "Eu": 0.01, "U": 0.95}, "threshold_shift_V": -0.838, "largest_force_left_eV_per_angstrom": 0.338, "dopants": {"Eu": {"effective_coordination_number": 5.62, "oxygen_bond_angstrom": 2.328, "share_of_its_oxygens_on_Si": 0.62, "share_of_its_oxygens_on_Hf": 0.42}, "U": {"effective_coordination_number": 4.61, "oxygen_bond_angstrom": 2.02, "share_of_its_oxygens_on_Si": 0.18, "share_of_its_oxygens_on_Hf": 0.45}}, "Si_O_Si_bridges": 39, "oxygens_on_one_Si": 18, "O_O_bonds": 0}, "structure_from_the_learned_potentials": {"cell_angstrom": [10.5, 10.5, 30.0], "elements": "O O Si O Si O Si O O O O Si O Si O O Si O O O O O O Si O O O O Si O O O Si Si Si O O Si O O Si O Si O O Si Si O O Si O Si Si O Si Si O O O O O O O O O O O Si O O Si Si Hf O O Hf O Hf Hf O O O O O O Hf O Hf O O O O O Hf Hf O Hf Hf O O Hf Hf O O Hf Hf Hf O O Hf O Hf O O O O O O Hf Hf O O O Hf O Hf O O O O O O O O O O O O Hf O O O Hf Hf O O Eu Eu O O O O O O O U O Eu Eu O O U Eu O O Eu O", "tags": "11100011000100101010111111001111011110100100110001010000101110011011010122222211221222221121222212211121121121211122221212121121112111112112112111111111111111111111111", "positions_angstrom": [[6.41, 3.07, 10.374], [3.454, 6.506, 9.662], [9.489, 3.545, 11.918], [10.055, 2.446, 9.145], [4.059, 4.326, 6.195], [10.076, 6.903, 7.986], [0.766, 6.981, 11.447], [0.485, 8.922, 17.718], [9.13, 8.247, 6.108], [6.52, 6.773, 7.949], [8.006, 0.011, 6.04], [3.902, 8.047, 10.335], [5.602, 4.932, 6.129], [1.937, 6.441, 5.887], [1.128, 7.555, 9.954], [5.473, 0.71, 6.777], [6.664, 4.444, 16.136], [7.048, 4.171, 8.181], [9.258, 10.176, 12.824], [9.766, 10.467, 7.893], [8.861, 0.534, 10.395], [3.559, 8.009, 11.913], [3.308, 9.529, 9.749], [3.162, 0.661, 9.583], [3.988, 4.108, 10.274], [8.806, 4.003, 10.497], [3.003, 5.303, 5.349], [2.064, 6.485, 7.512], [8.381, 0.674, 11.953], [2.735, 4.068, 14.154], [1.645, 4.143, 9.355], [5.688, 5.712, 15.765], [3.913, 1.186, 6.621], [8.061, 6.855, 11.164], [7.366, 4.239, 9.82], [4.397, 1.386, 10.361], [1.698, 5.711, 11.819], [9.46, 9.825, 6.403], [7.11, 5.716, 10.469], [7.665, 1.368, 8.234], [1.809, 9.397, 6.144], [8.067, 7.97, 9.974], [6.841, 5.403, 7.126], [6.835, 9.361, 8.153], [6.812, 0.594, 12.284], [0.929, 2.778, 9.968], [6.793, 7.977, 9.008], [0.389, 10.054, 5.619], [3.007, 0.001, 5.912], [7.54, 9.988, 15.954], [3.948, 2.685, 5.902], [3.094, 4.941, 9.172], [1.074, 7.456, 8.347], [0.328, 6.162, 5.582], [9.141, 1.09, 8.909], [9.542, 6.713, 6.46], [6.328, 0.476, 15.399], [3.537, 4.511, 7.675], [2.021, 10.428, 14.122], [7.329, 3.853, 14.766], [0.496, 3.093, 11.498], [3.166, 1.264, 8.067], [1.465, 8.93, 7.707], [4.542, 9.17, 14.565], [0.912, 8.036, 12.679], [2.218, 7.992, 5.382], [8.638, 2.262, 12.472], [4.887, 2.847, 10.823], [8.254, 5.712, 6.346], [1.807, 1.402, 10.108], [6.946, 0.243, 7.283], [4.708, 0.162, 15.21], [9.812, 8.792, 24.214], [2.808, 2.294, 22.645], [8.057, 4.698, 24.641], [8.061, 0.884, 23.126], [9.806, 2.296, 22.642], [4.559, 0.884, 23.129], [9.807, 1.848, 17.028], [9.848, 6.491, 18.773], [2.809, 7.542, 22.629], [1.06, 9.936, 24.646], [8.223, 8.643, 20.26], [8.063, 9.94, 24.647], [9.81, 5.015, 22.826], [6.311, 8.793, 24.218], [6.309, 10.269, 22.836], [1.062, 6.13, 23.109], [2.646, 6.394, 18.158], [9.679, 6.99, 15.451], [4.557, 9.94, 24.651], [4.581, 3.231, 19.549], [9.815, 7.542, 22.626], [2.811, 3.548, 24.227], [6.31, 3.551, 24.222], [8.058, 2.254, 24.598], [2.91, 2.312, 20.538], [9.808, 3.548, 24.224], [9.812, 10.269, 22.83], [2.887, 1.071, 18.983], [4.462, 2.061, 17.761], [9.507, 2.188, 20.36], [4.562, 2.252, 24.602], [5.694, 8.952, 19.78], [6.171, 2.423, 20.512], [1.06, 0.883, 23.124], [1.083, 0.039, 18.98], [1.041, 6.369, 20.999], [1.06, 7.494, 24.584], [9.953, 7.659, 20.525], [1.06, 4.692, 24.642], [8.359, 5.096, 19.025], [1.024, 0.992, 17.098], [4.566, 6.257, 20.925], [6.31, 5.016, 22.821], [8.063, 7.5, 24.58], [6.305, 2.295, 22.642], [2.812, 5.012, 22.828], [2.732, 5.898, 20.08], [8.061, 6.133, 23.107], [6.642, 6.032, 18.908], [4.562, 4.697, 24.643], [8.216, 6.215, 20.969], [2.81, 8.791, 24.217], [0.954, 1.407, 20.761], [7.204, 10.065, 19.302], [1.056, 2.249, 24.599], [4.599, 1.239, 21.128], [5.768, 3.322, 16.863], [0.03, 2.854, 15.506], [6.312, 7.545, 22.628], [0.776, 9.087, 20.288], [2.165, 4.066, 20.102], [3.099, 3.151, 16.803], [8.787, 0.507, 15.971], [7.889, 1.027, 20.927], [4.564, 7.499, 24.58], [5.256, 5.824, 12.505], [6.371, 7.238, 20.443], [2.81, 10.267, 22.833], [7.293, 9.476, 17.45], [6.258, 1.345, 18.818], [4.561, 6.131, 23.107], [2.588, 8.65, 13.786], [1.049, 5.39, 16.26], [4.299, 1.444, 14.329], [9.297, 8.288, 13.64], [2.108, 1.837, 15.211], [9.677, 3.272, 18.633], [8.056, 4.772, 16.973], [1.838, 7.991, 15.544], [9.595, 0.696, 18.947], [9.662, 6.708, 11.443], [9.512, 4.667, 13.029], [3.598, 6.578, 14.318], [3.54, 5.144, 12.742], [5.474, 8.085, 9.969], [3.372, 5.219, 16.264], [5.838, 7.348, 14.162], [7.508, 8.722, 14.952], [4.01, 0.41, 16.643], [0.668, 7.168, 16.964], [9.532, 4.744, 15.107], [4.786, 3.143, 12.399], [7.521, 7.332, 12.608], [6.335, 2.146, 13.654], [7.872, 3.577, 20.367]]}, "structure_after_r2SCAN": {"cell_angstrom": [10.5, 10.5, 30.0], "elements": "O O Si O Si O Si O O O O Si O Si O O Si O O O O O O Si O O O O Si O O O Si Si Si O O Si O O Si O Si O O Si Si O O Si O Si Si O Si Si O O O O O O O O O O O Si O O Si Si Hf O O Hf O Hf Hf O O O O O O Hf O Hf O O O O O Hf Hf O Hf Hf O O Hf Hf O O Hf Hf Hf O O Hf O Hf O O O O O O Hf Hf O O O Hf O Hf O O O O O O O O O O O O Hf O O O Hf Hf O O Eu Eu O O O O O O O U O Eu Eu O O U Eu O O Eu O", "tags": "11100011000100101010111111001111011110100100110001010000101110011011010122222211221222221121222212211121121121211122221212121121112111112112112111111111111111111111111", "positions_angstrom": [[6.363, 3.011, 10.352], [3.49, 6.42, 9.664], [9.439, 3.457, 11.908], [10.055, 2.446, 9.145], [4.059, 4.326, 6.195], [10.076, 6.903, 7.986], [0.75, 6.769, 11.356], [0.508, 8.762, 17.571], [9.13, 8.247, 6.108], [6.52, 6.773, 7.949], [8.006, 0.011, 6.04], [3.893, 7.974, 10.326], [5.602, 4.932, 6.129], [1.937, 6.441, 5.887], [1.197, 7.504, 9.951], [5.473, 0.71, 6.777], [6.464, 4.246, 16.109], [7.048, 4.171, 8.181], [9.414, 10.187, 12.796], [9.766, 10.467, 7.893], [8.88, 0.498, 10.378], [3.556, 7.894, 11.911], [3.275, 9.454, 9.739], [3.139, 0.583, 9.56], [3.942, 3.986, 10.27], [8.739, 3.87, 10.496], [3.003, 5.303, 5.349], [2.064, 6.485, 7.512], [8.43, 0.59, 11.939], [2.73, 3.858, 14.128], [1.633, 4.088, 9.341], [5.638, 5.608, 15.736], [3.913, 1.186, 6.621], [8.138, 6.751, 11.11], [7.328, 4.182, 9.813], [4.407, 1.257, 10.331], [1.752, 5.535, 11.708], [9.46, 9.825, 6.403], [7.102, 5.663, 10.453], [7.665, 1.368, 8.234], [1.809, 9.397, 6.144], [8.057, 7.941, 9.991], [6.841, 5.403, 7.126], [6.835, 9.361, 8.153], [6.87, 0.368, 12.269], [0.926, 2.731, 9.972], [6.793, 7.977, 9.008], [0.389, 10.054, 5.619], [3.007, 0.001, 5.912], [7.358, 9.853, 15.999], [3.948, 2.685, 5.902], [3.08, 4.884, 9.173], [1.074, 7.456, 8.347], [0.328, 6.162, 5.582], [9.141, 1.09, 8.909], [9.542, 6.713, 6.46], [6.068, 0.266, 15.496], [3.537, 4.511, 7.675], [1.751, 9.993, 14.236], [7.157, 3.668, 14.747], [0.46, 3.009, 11.504], [3.166, 1.264, 8.067], [1.465, 8.93, 7.707], [4.395, 8.908, 14.577], [0.837, 7.73, 12.662], [2.218, 7.992, 5.382], [8.591, 2.177, 12.473], [4.858, 2.722, 10.781], [8.254, 5.712, 6.346], [1.807, 1.352, 10.112], [6.946, 0.243, 7.283], [4.475, -0.088, 15.192], [9.561, 8.559, 24.159], [2.558, 2.061, 22.59], [7.807, 4.465, 24.586], [7.81, 0.651, 23.071], [9.556, 2.064, 22.588], [4.309, 0.651, 23.074], [9.603, 1.749, 17.06], [9.601, 6.316, 18.73], [2.558, 7.309, 22.574], [0.81, 9.703, 24.591], [7.961, 8.41, 20.262], [7.813, 9.708, 24.592], [9.56, 4.782, 22.771], [6.06, 8.56, 24.163], [6.058, 10.036, 22.782], [0.811, 5.897, 23.054], [2.465, 6.183, 18.237], [9.593, 6.877, 15.602], [4.306, 9.707, 24.597], [4.354, 2.976, 19.496], [9.565, 7.31, 22.571], [2.56, 3.315, 24.172], [6.059, 3.318, 24.167], [7.807, 2.022, 24.543], [2.667, 2.07, 20.505], [9.558, 3.316, 24.17], [9.561, 10.036, 22.776], [2.658, 0.846, 18.935], [4.192, 1.822, 17.736], [9.276, 1.951, 20.341], [4.311, 2.02, 24.547], [5.453, 8.718, 19.709], [5.929, 2.181, 20.463], [0.81, 0.65, 23.07], [0.853, -0.183, 18.91], [0.764, 6.123, 20.966], [0.809, 7.261, 24.53], [9.704, 7.433, 20.493], [0.81, 4.459, 24.588], [8.142, 4.886, 19.046], [0.77, 0.828, 17.089], [4.356, 6.024, 20.897], [6.06, 4.783, 22.766], [7.812, 7.267, 24.525], [6.055, 2.062, 22.587], [2.561, 4.78, 22.774], [2.502, 5.667, 20.151], [7.81, 5.9, 23.052], [6.435, 5.816, 18.872], [4.311, 4.464, 24.588], [7.982, 5.968, 20.924], [2.559, 8.558, 24.162], [0.727, 1.168, 20.726], [6.968, 9.842, 19.304], [0.805, 2.017, 24.544], [4.358, 1.011, 21.076], [5.363, 3.22, 16.711], [-0.2, 2.658, 15.477], [6.061, 7.313, 22.573], [0.511, 8.839, 20.182], [1.968, 3.834, 20.07], [2.826, 2.88, 16.788], [8.525, 0.462, 15.984], [7.63, 0.789, 20.877], [4.313, 7.266, 24.525], [5.299, 5.596, 12.451], [6.136, 7.022, 20.397], [2.559, 10.034, 22.778], [7.176, 9.258, 17.467], [6.011, 1.112, 18.746], [4.31, 5.899, 23.053], [2.506, 8.319, 13.802], [0.855, 5.094, 16.381], [4.101, 1.119, 14.2], [9.378, 8.346, 13.794], [1.867, 1.572, 15.147], [9.533, 3.096, 18.692], [7.821, 4.403, 17.032], [1.866, 7.468, 15.532], [9.37, 0.507, 18.907], [9.714, 6.368, 11.108], [9.464, 4.588, 13.012], [3.595, 6.322, 14.148], [3.544, 4.923, 12.675], [5.464, 8.058, 9.964], [3.293, 4.96, 16.25], [5.861, 7.19, 14.072], [7.429, 8.651, 14.926], [3.702, 0.21, 16.573], [0.594, 6.908, 17.042], [9.369, 4.615, 15.125], [4.71, 2.958, 12.372], [7.735, 7.211, 12.61], [6.228, 1.873, 13.678], [7.62, 3.322, 20.309]]}, "run_times": ["melt and quench of 2 cells with the learned potential PET-MAD, 64 runs (167 atoms): 3,577 to 6,317 s each on 4 vCPUs (AMD EPYC, Intel Xeon).", "r²SCAN relaxation in VASP, 128 runs (167 atoms): 1,064 to 16,756 s each on 16 vCPUs (AMD EPYC, Intel Xeon).", "HSE06 single point in VASP, 4 runs (167 atoms): 1,799 to 2,546 s each on 16 vCPUs (AMD EPYC)."]}